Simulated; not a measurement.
{"formula": "MoNCl3", "space_group": "P-1", "property": "spin–orbit splittings at the band edges", "method": {"name": "r²SCAN with spin–orbit coupling", "program": "dft", "known_error": "In our tests on 11 semiconductors with no atom heavier than tellurium, r²SCAN's split-off energies were typically 5% under the measured ones (in Carrier and Wei, arXiv:cond-mat/0403409), while its gaps are usually too narrow, and its spin splittings have had only one test against measurement (Sakano et al., arXiv:1205.3005)."}, "notes": ["The bands, and so the gap, were made self-consistent with spin–orbit coupling, with no atom moved.", "The crystal has an inversion, which with time reversal keeps every level twofold, so no band's spins are split.", "Coordinates of k are in the reciprocal axes of the conventional cell.", "The remaining notes are on the crystal's structure and ground state.", "The gap of a halide in r²SCAN+rVV10 is typically 25 to 35% too narrow, by our tests."], "structure": {"cell": {"a": 7.739, "b": 8.116, "c": 9.103, "alpha": 98.79, "beta": 107.49, "gamma": 110.38}, "sites": [["Mo", "2i", 0.0167, 0.0608, 0.228], ["Mo", "2i", 0.1339, 0.3611, 0.6324], ["N", "2i", 0.0654, 0.2177, 0.3942], ["N", "2i", 0.0633, 0.1723, 0.692], ["Cl", "2i", 0.0794, 0.2371, 0.0559], ["Cl", "2i", 0.1928, 0.6519, 0.4824], ["Cl", "2i", 0.2261, 0.5831, 0.8602], ["Cl", "2i", 0.3157, 0.037, 0.2959], ["Cl", "2i", 0.324, 0.0464, 0.8838], ["Cl", "2i", 0.451, 0.403, 0.6611]], "relaxed_in": "r²SCAN+rVV10", "starting_structure": "a measured one from the Crystallography Open Database"}, "values": {"r²SCAN_gap_without_the_coupling_eV": 1.87, "r²SCAN_gap_with_the_coupling_eV": 1.87, "valence_top_at": "near k = (0.33, 0.04, −0.08)", "conduction_bottom_at": "near k = (0.04, −0.12, 0.08)", "valence_spin_splitting_meV": 0, "valence_spin_splitting_coefficient_α_eV_Å": 0, "conduction_spin_splitting_meV": 0, "conduction_spin_splitting_coefficient_α_eV_Å": 0}, "ground_state": {"method": "r²SCAN+rVV10", "program": "dft", "energy_above_hull_meV_per_atom": 123, "magnetic_order": "none"}, "notes_on_the_results": {"notes": ["Without the coupling, neither edge is a threefold level that lies clear of the other bands, so no split-off energy is given."]}, "run_times": {"this_property": ["r²SCAN single point (20 atoms, 3×3×3 k-mesh): 14 s on 4 vCPUs (AMD EPYC).", "r²SCAN single point (20 atoms, 80 k-points): 10 s on 16 vCPUs (AMD EPYC).", "r²SCAN single point with band energies, 3 runs (20 atoms, 3×3×3 k-mesh): from 9 s (bands at 15 k-points) to 16 s (bands at 93 k-points) on 16 vCPUs (AMD EPYC), summing to 40 s.", "r²SCAN+SOC single point with band energies (20 atoms, 3×3×3 k-mesh, with a search for the band edges over many further k-points): 28 s on 16 vCPUs (AMD EPYC).", "Together these used 22 vCPU-minutes."]}}